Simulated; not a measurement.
{"formula": "Cs3LaNb2O8", "space_group": "P-3m1", "property": "refractive index and optical absorption", "method": {"name": "r²SCAN by independent particles, moved to HSE06's gap, without excitons, local fields, phonons or spin–orbit coupling", "program": "dft", "known_error": "In our tests on 54 crystals with direct gaps over 1.2 eV, it missed the refractive index measured below the gap by 3% on average, while Abbe numbers were about a quarter too high, and absorption near the edge was often only half the measured."}, "notes": ["r²SCAN misplaces the f levels of La, so the transitions from or to them are unreliable.", "The onsets share the error of HSE06's gap. In our tests on 35 oxides of early transition metals to which it gave over 4 eV, HSE06's gap was always wider than the measured one, mostly an edge of absorption, by 1.0 eV on average.", "The remaining notes are on the crystal's structure and ground state.", "In a wide-gap oxide of Ti, V, Nb, Ta, Mo or W, the gap in r²SCAN is typically 0 to 15% below the measured edge of absorption, by our tests."], "values": {"refractive_index_at_long_wavelengths": 1.8, "electronic_permittivity": 3.24, "refractive_index_at_589_nm": 1.83, "refractive_index_at_589_nm_by_polarisation": {"across c": 1.82, "along c": 1.85}, "birefringence_at_long_wavelengths": 0.037, "birefringence_at_589_nm": 0.039, "abbe_number": 40, "onset_of_direct_absorption_at_1_per_μm_eV": 6.0, "onset_above_band_gap_eV": 0.09, "onset_of_direct_absorption_at_10_per_μm_eV": 6.4, "direct_absorption_at_589_nm_per_μm": 0, "efficiency_of_an_ideal_solar_cell_0.5_μm_thick_by_direct_absorption_percent": 0.0}, "structure": {"cell": {"a": 6.462, "c": 8.382}, "sites": [["Cs", "1a", 0, 0, 0], ["Cs", "2d", "1/3", "2/3", 0.2964], ["La", "1b", 0, 0, 0.5], ["Nb", "2d", "1/3", "2/3", 0.7448], ["O", "2d", "1/3", "2/3", 0.9585], ["O", "6i", 0.1754, 0.8246, 0.6699]], "relaxed_in": "r²SCAN", "starting_structure": "a calculated one from the Alexandria database"}, "ground_state": {"method": "r²SCAN", "program": "dft", "energy_above_hull_meV_per_atom": 6, "magnetic_order": "none"}, "notes_on_the_results": {"notes": ["Every transition is moved up by 1.00 eV, which makes the least direct gap 5.99 eV, as in HSE06. The band gap in HSE06 is 5.91 eV, and without phonons nothing is absorbed between the two.", "The transition across r²SCAN's least direct gap, at Γ, is weak: its Kane energy 2|p|²/m is 0.79 eV, as a mean over polarisations (0.32 across c and 1.7 along c). Several states lie at each end, and the Kane energy is summed over those at one end. The first transition at that point whose mean Kane energy is 1 eV or more lies 0.29 eV higher.", "The polarisations' onsets lie close together: their spread, from where one reaches 1 per μm to where all do, is 0.05 eV.", "Up to 13 eV, the mean ε₂, smoothed by 0.1 eV, has 5 peaks, of which the lowest in energy and the most prominent are 4.6 at 7.4 eV, 4.7 at 8.6 eV, 4.6 at 9.3 eV and 4.4 at 10.1 eV."]}, "run_times": {"this_property": ["HSE06 single point with band energies (14 atoms, 18 k-points, bands at 2 k-points): 17 s on 16 vCPUs (Intel Xeon).", "r²SCAN single point with independent-particle optics (14 atoms, 72 k-points, 136 bands, k·p interpolation between the k-points): 69 s on 4 vCPUs (Intel Xeon).", "r²SCAN single point with independent-particle optics (14 atoms, 72 k-points, 1 k-point for the optics, 56 empty bands): 22 s on 4 vCPUs (Intel Xeon).", "Together these used 11 vCPU-minutes."]}}